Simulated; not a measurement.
{"formula": "Cs2Li2BaI6", "space_group": "C2/m", "property": "electric field gradients and quadrupole couplings", "method": {"name": "r²SCAN+rVV10", "program": "dft", "known_error": "In our tests on 74 crystals, 83 quadrupole couplings of various elements lay typically 10% from the measured ones, and within 25% four times in five, though small ones can be far off."}, "notes": ["The gradients are for atoms at rest. Vzz is the tensor's principal value of largest size. A coupling is the size of eQVzz/h, for the isotope's tabulated quadrupole moment Q (Stone, IAEA, INDC(NDS)-0833, 2021). A site's number counts its element's sites in the structure's order.", "Spin–orbit coupling is left out, which can move the gradients at and beside I. In our tests it moved some heavy elements' by next to nothing, and Bi's in Bi₂Se₃ by over half.", "The remaining notes are on the crystal's structure and ground state.", "The gap of a halide in r²SCAN+rVV10 is typically 25 to 35% too narrow, by our tests.", "With spin–orbit coupling a gap in r²SCAN+rVV10 is usually too narrow, so it needn't be nearer the real one than the gap without."], "structure": {"cell": {"a": 14.897, "b": 8.669, "c": 9.155, "beta": 117.01}, "sites": [["Cs", "4i", 0.2178, 0, 0.6913], ["Li", "4i", 0.4484, 0, 0.2698], ["Ba", "2a", 0, 0, 0], ["I", "4i", 0.2519, 0, 0.1318], ["I", "8j", 0.0595, 0.2515, 0.3177]], "relaxed_in": "r²SCAN+rVV10", "starting_structure": "a calculated one from the Alexandria database"}, "values": {"sites": {"Cs": {"Vzz_1e21_V_per_m2": -2.54, "asymmetry": 0.45, "isotope": "133Cs", "quadrupole_coupling_size_MHz": 0.21, "highest_NQR_line_MHz": 0.044}, "Li": {"Vzz_1e21_V_per_m2": 0.21, "asymmetry": 0.09, "isotope": "7Li", "quadrupole_coupling_size_MHz": 0.2, "highest_NQR_line_MHz": 0.1}, "Ba": {"Vzz_1e21_V_per_m2": -5.04, "asymmetry": 0.11, "isotope": "137Ba", "quadrupole_coupling_size_MHz": 28.8, "highest_NQR_line_MHz": 14.4}, "I1": {"Vzz_1e21_V_per_m2": 10.7, "asymmetry": 0.09, "Vzz_axis": "towards a neighbouring Li", "isotope": "127I", "quadrupole_coupling_size_MHz": 179, "highest_NQR_line_MHz": 53.6}, "I2": {"Vzz_1e21_V_per_m2": -4.97, "asymmetry": 0.71, "Vzz_axis": "at 87° to its shortest bond (to Li)", "isotope": "127I", "quadrupole_coupling_size_MHz": 82.7, "highest_NQR_line_MHz": 22.9}}}, "ground_state": {"method": "r²SCAN+rVV10", "program": "dft", "energy_above_hull_meV_per_atom": 88, "magnetic_order": "none"}, "notes_on_the_results": {"notes": ["By Löwdin's projections, I1's p orbital along the axis of Vzz holds 1.80 electrons, and the two across it 1.87 each on average; I2's p orbital along the axis of Vzz holds 1.86 electrons, and the two across it 1.83 each on average. These counts move charge from anions to cations, so they compare only between sites with like neighbours, and to about 0.03 electron. In our tests an imbalance of under 0.2 electron followed the gradient poorly."]}, "run_times": {"this_property": ["r²SCAN+rVV10 single point with electric field gradients (11 atoms, 84 k-points): 21 s on 16 vCPUs (Intel Xeon).", "r²SCAN+rVV10 single point (11 atoms, 84 k-points): 26 s on 16 vCPUs (Intel Xeon).", "Together these used 13 vCPU-minutes."]}}